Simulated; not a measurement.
{"step": "SiH2CH3* → CH3* + SiH2*", "face": "tetragonal MoSi₂(112)", "about": "Part of a network of reactions for the thermal atomic layer deposition of MoSi2 on itself. The slab was cut from the crystal at rev-vdW-DF2's lattice (a = 3.215, c = 7.867 Å), and is 8.3 Å thick, with its lowest 57% of atoms held and Si outermost. In rev-vdW-DF2 it had the lowest surface energy of 19 endings of 9 low-index faces that aren't polar, each in its smallest cell, at chemical potentials midway between those of the film's equilibria with its two neighbouring solids. In rev-vdW-DF2's tests of this slab with Cl, CO and an adatom, a finer k-mesh than the energies' moved an energy of adsorption by up to 0.02 eV (1.8%), a wider cell (where the site was the same) by 0.03 eV (2.3%), and more held layers by 0.09 eV (7.4%), where the percentages are of those energies' mean size. Its outer atoms shift off their symmetric places, in patterns that lie within 0.02 eV a cell of one another. The film is taken to be this form of the crystal, though it may grow in another, or be amorphous.", "method": "Plane-wave PAW DFT in our DFT code. rev-vdW-DF2 made the structures and vibrations, from starts that learned potentials proposed, and r²SCAN+rVV10, optB88-vdW and RPBE are single points on those structures. optB88-vdW is close kin to rev-vdW-DF2, so their agreement shows little, and RPBE has no dispersion, so it binds large fragments too weakly. A star marks what is adsorbed. Each fragment is alone in its cell on a clean face, where a film that grows is crowded and rough. Energies are electronic, with no zero-point energy unless they say so. The slab is Mo24Si60, with its lowest 48 atoms held, in a cell of 1.24 nm² by 25 Å, with a dipole correction. Its k-mesh is 2×2 shifted for structures and 3×3 for energies, which are extrapolated from a Gaussian smearing of 0.2 eV. Each energy had a search for lower electronic states. rev-vdW-DF2's also tested for a magnet, and the other methods have spin only where it found one. Wavenumbers are with the slab held still, so by the reduced mass the stretch of a bond to one of its atoms is too low, by up to about half where that atom is much the lighter. Reactants and products are each at their lowest found, and apart, from runs that aren't among those timed here. Atoms count as bonded within 1.22 times the sum of their covalent radii plus 0.1 Å, and hollows of different stacking aren't told apart.", "search": "The learned potential PET-MAD began 18 scans and 40 guesses with the bonds half made, and refined the lowest, which it also tried at 24 other places. Another learned potential climbed from 32 copies of the lowest tops. DFT tried 1 of the lowest paths, and a lower one may exist. Moves between sites and conformers are taken to be faster than the step. One calculator jumped between all these structures, which is the likely cause of any warning on its trajectory's energy.", "known_errors": ["Against 15 barriers of small molecules on Ru, Rh, Ir and NiAl, derived from measurements (three are those of functionals that match molecular beams, one of them RPBE), the mean absolute error was 0.41 eV (46% of the mean size) in rev-vdW-DF2, 0.50 (55%) in r²SCAN+rVV10, 0.35 (39%) in optB88-vdW and 0.16 (18%) in RPBE. On average rev-vdW-DF2 put the 7 from the gas 0.56 eV (77%) too low, the 5 splittings on the surface 0.29 eV (31%) too low and the 3 recombinations 0.28 eV (22%) too high. In rev-vdW-DF2, 29 differences between them of over 0.2 eV (0.87 on average) were 58% off, and 86% had the right sign. So rev-vdW-DF2 missed our pass mark (0.2 eV and 25%, with differences under 50% off and 85% right in sign). RPBE met it. Trends between faces are barely tested. No measured case had a halogen, a precursor or a large ligand, or was on Mo or a silicide.", "A random 162 steps were searched again on PET-MAD alone, about three times as hard and from another seed. In rev-vdW-DF2 its top was over 0.1 eV lower (about 14% of a typical barrier) in 24, and that much higher in 11. Only 10 of the lower ones were converged saddles that lead to the products, and those were at most 0.5 eV lower.", "As a test of the program alone, VASP made r²SCAN+rVV10 single points on the same structures for 1099 steps of smaller fragments without spin. Its barriers differed from our DFT code's by a mean 0.004 eV (0.6% of their mean size), and by at most 0.03."], "outcome": "On the lowest proposed path DFT couldn't converge this step's saddle, so the barrier is only an estimate, which may be too high or too low. The top is no stationary point: DFT relaxed it with its reacting coordinates held where PET-MAD's path was highest, and with springs on any other bond within the adsorbate that was about to part. ", "reaction_energy_eV": {"rev-vdW-DF2": -0.37, "r²SCAN+rVV10": -0.47, "optB88-vdW": -0.29, "RPBE": -0.19, "range": "0.28 eV, 85% of their mean size (0.18 eV without RPBE)", "signs": "agree"}, "in_rev-vdW-DF2": {"apart": {"SiH2CH3*": "Si to 1 Si", "CH3*": "C to 1 Si", "SiH2*": "Si to 1 Mo and 1 Si"}, "at_the_top": {"bonds_to_the_slab_Å": {"C1–Si(s)": [2.29], "Si5–Si(s)": [2.46], "Si5–Mo(s)": [2.56]}, "own_bonds_Å": {"C1–H2": 1.1, "C1–H3": 1.1, "C1–H4": 1.1, "C1–Si5": 2.08, "Si5–H6": 1.5, "Si5–H7": 1.5}, "bader_charge_e": -0.16, "bader_charges_e": {"C1": -0.73, "H2": 0.05, "H3": 0.06, "H4": 0.04, "Si5": 1.7, "H6": -0.64, "H7": -0.65}, "work_function_eV": {"clean": 4.58, "with_it": 4.22}, "d_band_centre_of_the_bonded_atoms_when_clean_eV": -0.28, "largest_move_of_a_slab_atom_Å": 0.21, "wavenumbers_cm-1": "96i 33 79 143 160 312 423 443 620 680 787 817 898 1204 1374 1390 2075 2105 2930 2982 3048", "structure_Å": "C1 0.00 0.00 2.24; H2 0.04 -1.09 2.12; H3 0.54 0.17 3.19; H4 -1.04 0.32 2.36; Si5 1.19 1.52 1.46; H6 0.39 2.56 2.17; H7 2.41 1.24 2.29; Si(s) 0.13 -0.12 -0.04; Mo(s) 1.51 1.71 -1.08"}}, "run_times": ["a search for a fragment's poses with the learned potential PET-MAD (91 atoms): 334 s on 16 vCPUs (AMD EPYC).", "a search for a step's saddles with the learned potential PET-MAD (91 atoms): 1,800 s on 16 vCPUs (AMD EPYC).", "rev-vdW-DF2 search for a saddle and its ends in our DFT code, with the learned potential PET-MAD choosing the steps, 2 runs (91 atoms): 556 to 1,019 s each on 16 vCPUs (AMD EPYC).", "rev-vdW-DF2 relaxation of a slab in our DFT code (84 atoms): 23 s on 16 vCPUs (AMD EPYC).", "rev-vdW-DF2 single point on a slab in our DFT code, with a search for lower electronic states, 3 runs (84 to 91 atoms): 16 to 323 s each on 16 vCPUs (AMD EPYC).", "r²SCAN+rVV10 single point on a slab in our DFT code, with a search for lower electronic states, 2 runs (84 to 91 atoms): 92 to 131 s each on 16 vCPUs (AMD EPYC).", "optB88-vdW single point on a slab in our DFT code, with a search for lower electronic states, 2 runs (84 to 91 atoms): 29 to 41 s each on 16 vCPUs (AMD EPYC).", "RPBE single point on a slab in our DFT code, with a search for lower electronic states, 2 runs (84 to 91 atoms): 41 to 44 s each on 16 vCPUs (AMD EPYC).", "searches for saddles and their ends with a learned potential, and not DFT (91 atoms): 9 s on one shared H100.", "rev-vdW-DF2 force constants of an adsorbate by finite differences in our DFT code, 2 runs (91 atoms): 270 to 399 s each on 16 vCPUs (AMD EPYC)."]}